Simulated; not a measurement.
{"material": "amorphous Si₆₃La₂₀Ca₁₇ oxynitride with 55% N", "family": "silicate glasses and oxynitrides", "design": {"base": "Si", "second": "La", "second_percent": 20, "third": "Ca", "third_percent": 17, "fourth": null, "fourth_percent": 0, "nitrogen": 55}, "nominal_atomic_percent": {"Ca": 7.21, "La": 8.49, "N": 31.66, "O": 25.91, "Si": 26.73}, "method": "One cell of this glass, which learned potentials quenched from the melt and DFT then relaxed. One cell's values scatter about the glass's. Springs kept the hot anions from pairing. So fast a quench leaves more disorder than a real glass has, and the composition may really crystallise or unmix. VASP then calculated the cells in r²SCAN+rVV10 at one k-point, without spin. A cell counts as relaxed if no force is over 0.15 eV/Å. A learned potential proposes how the ions follow a strain or a field, and directions in which it slides are pinned. That can leave one cell's modulus a fifth too high. The moduli are Voigt's averages, an upper bound. Neighbours are counted within 1.32 times the cation's usual distance to its three nearest anions, and their means are over the cations. The mean bond length averages each kind of bond's median. The formation energy is from the elements' crystals and molecules, whose runs had their own cutoff and k-meshes, with no correction. The electrons' responses are plain r²SCAN's. The spectrum is of independent electrons on a finer mesh, with the empty bands raised by HSE06's shift. Tauc's line is fitted where α is 30,000 to 200,000 per cm, and no gap is given where it ends well below the cells' lowest transitions. The index is at 633 nm, from ε∞ in a finite field, with that spectrum's dispersion.", "check_against_measurements": {"summary": "Against measurements on dense films and bulk glasses of oxides and oxynitrides, this method's mean error, and its root-mean-square error in a change, were: density 1% low and 5% (45 cases); Young's modulus 18% low and 21% (29 cases); index 1% high and 3% (34 cases); dielectric constant κ 3% low and 37% (76 cases); Tauc gap 13% low and 23% (31 cases, and 1 with no value). Over amorphous materials of all sorts, they were 1% high and 2% for 50 bond lengths, and 1% high and 13% for 53 coordination numbers. No formation energy or thermal conductivity was compared.", "properties": {"density": {"bar": "met", "least_change_taken_as_resolved": "12%"}, "Young's modulus": {"bar": "missed, with an error in a change of 21% (23% among films), against a bar of 11% and 64% for predicting no change", "least_change_taken_as_resolved": "26%"}, "refractive index": {"bar": "missed, with an error in a change of 4.1% among films, against a bar of 3.5% and 19% for predicting no change", "least_change_taken_as_resolved": "7%"}, "dielectric constant κ": {"bar": "missed, with an error in a change of 37% (45% among films), against a bar of 15% and 90% for predicting no change", "least_change_taken_as_resolved": "57%"}, "Tauc gap": {"bar": "missed, with an error in a change of 23%, against a bar of 9% and 39% for predicting no change", "least_change_taken_as_resolved": "26%"}, "mean bond length": {"bar": "missed, with an error in a change of 2.7% among films, against a bar of 2% and 22% for predicting no change", "least_change_taken_as_resolved": "4%"}, "mean coordination number": {"bar": "missed, with an error in a change of 13% (15% among films), against a bar of 10% and 69% for predicting no change", "least_change_taken_as_resolved": "17%"}}}, "atoms_in_the_cell": {"Ca": 7, "La": 8, "N": 32, "O": 25, "Si": 27}, "density_g_per_cm3": 3.797, "youngs_modulus_gpa": 128.31, "mean_coordination": 4.905, "mean_bond_length_angstrom": 2.105, "formation_energy_ev_per_atom": -2.117, "static_dielectric_constant": 13.322, "refractive_index": 1.966, "tauc_gap_ev": 4.499, "bulk_modulus_gpa": 89.151, "shear_modulus_gpa": 50.912, "electronic_dielectric_constant": 3.751, "hse06_gap_between_levels_at_gamma_ev": 4.118, "failures": [], "structure_from_the_learned_potential": {"cubic_cell_side_angstrom": 10.948, "positions_angstrom": {"Ca": [[2.116, 1.013, 4.615], [1.441, 5.075, 9.16], [6.969, 7.956, 6.3], [3.393, 6.37, 6.776], [1.245, 3.699, 5.754], [6.607, 6.767, 2.69], [0.93, 9.666, 2.437]], "La": [[10.144, 6.134, 6.082], [4.523, 1.644, 9.739], [10.308, 5.706, 1.432], [6.788, 3.036, 1.821], [5.697, 10.588, 3.314], [8.967, 9.697, 0.468], [4.427, 8.379, 0.207], [10.6, 10.052, 7.127]], "N": [[8.623, 1.016, 6.589], [8.825, 10.701, 8.959], [9.487, 2.511, 8.89], [2.034, 2.635, 9.291], [8.383, 1.462, 0.352], [0.451, 7.446, 4.749], [10.075, 0.416, 2.228], [2.062, 8.507, 6.879], [2.668, 8.127, 4.055], [9.66, 3.304, 2.003], [7.534, 1.084, 3.763], [7.007, 3.005, 5.996], [8.911, 7.349, 10.655], [4.729, 0.8, 5.51], [7.398, 6.924, 8.592], [4.445, 3.792, 5.156], [1.692, 10.83, 8.601], [9.657, 2.081, 4.573], [6.678, 4.542, 3.589], [5.069, 8.948, 5.272], [4.921, 8.393, 2.471], [9.946, 5.425, 8.989], [1.339, 4.351, 0.494], [4.861, 5.74, 8.778], [7.359, 4.212, 8.438], [4.29, 10.121, 7.894], [4.931, 2.834, 7.715], [6.236, 6.226, 0.288], [1.55, 6.425, 2.106], [6.946, 1.462, 8.709], [0.376, 1.526, 6.973], [3.161, 10.625, 0.13]], "O": [[2.381, 5.433, 4.523], [2.479, 8.683, 9.503], [6.298, 5.617, 6.372], [9.996, 8.203, 2.427], [6.713, 10.16, 6.888], [9.669, 3.776, 6.858], [2.784, 2.175, 0.913], [0.235, 1.8, 0.232], [10.425, 4.774, 4.115], [6.64, 8.827, 10.606], [2.926, 0.128, 2.794], [9.783, 7.896, 7.841], [4.68, 6.383, 4.284], [8.385, 7.526, 4.596], [5.235, 3.701, 10.812], [1.063, 2.756, 3.686], [2.715, 2.054, 6.687], [3.541, 5.854, 0.155], [0.495, 9.712, 0.106], [3.645, 4.603, 2.418], [9.347, 10.036, 4.442], [1.022, 10.12, 4.99], [7.657, 9.138, 2.626], [1.392, 5.441, 7.045], [5.038, 1.098, 1.462]], "Si": [[1.536, 2.731, 10.94], [6.212, 4.306, 5.167], [2.768, 9.493, 8.029], [4.339, 8.049, 3.995], [9.077, 4.109, 8.479], [10.45, 3.232, 3.54], [5.023, 5.28, 10.44], [3.872, 4.929, 3.994], [3.417, 0.75, 1.409], [1.642, 6.756, 3.749], [8.483, 1.358, 9.648], [1.808, 10.081, 10.225], [2.516, 5.241, 1.336], [6.589, 2.85, 7.711], [5.021, 10.289, 6.394], [4.333, 2.308, 6.244], [7.196, 7.311, 10.346], [1.687, 1.567, 8.03], [9.158, 6.929, 9.009], [7.664, 0.188, 7.769], [6.399, 5.599, 8.086], [8.025, 1.922, 5.181], [9.826, 2.134, 7.215], [8.916, 8.672, 3.561], [9.855, 1.798, 1.207], [9.222, 0.588, 3.65], [1.597, 8.633, 5.284]]}}, "structure_relaxed_by_dft": {"cubic_cell_side_angstrom": 10.946, "positions_angstrom": {"Ca": [[2.097, 1.018, 4.623], [1.483, 5.105, 9.15], [7.025, 7.963, 6.344], [3.394, 6.393, 6.752], [1.244, 3.694, 5.769], [6.629, 6.763, 2.709], [0.929, 9.667, 2.445]], "La": [[10.146, 6.125, 6.064], [4.509, 1.629, 9.725], [10.306, 5.716, 1.458], [6.794, 3.031, 1.816], [5.687, 10.591, 3.328], [8.951, 9.698, 0.475], [4.405, 8.338, 0.24], [10.581, 10.06, 7.091]], "N": [[8.621, 1.018, 6.585], [8.836, 10.711, 8.957], [9.489, 2.529, 8.882], [2.033, 2.657, 9.281], [8.395, 1.446, 0.356], [0.452, 7.455, 4.739], [10.089, 0.418, 2.232], [2.023, 8.526, 6.893], [2.689, 8.111, 4.085], [9.662, 3.307, 1.992], [7.541, 1.094, 3.751], [7.009, 3.005, 5.993], [8.904, 7.345, 10.634], [4.737, 0.785, 5.514], [7.362, 6.923, 8.602], [4.453, 3.771, 5.14], [1.701, 10.842, 8.622], [9.665, 2.093, 4.573], [6.698, 4.53, 3.586], [5.092, 8.914, 5.301], [4.931, 8.386, 2.488], [9.953, 5.468, 8.9], [1.319, 4.353, 0.497], [4.843, 5.724, 8.789], [7.363, 4.216, 8.435], [4.288, 10.119, 7.903], [4.932, 2.837, 7.71], [6.227, 6.213, 0.306], [1.569, 6.439, 2.102], [6.948, 1.469, 8.715], [0.385, 1.529, 6.971], [3.156, 10.598, 0.159]], "O": [[2.375, 5.421, 4.52], [2.469, 8.675, 9.51], [6.285, 5.608, 6.372], [9.99, 8.204, 2.423], [6.714, 10.156, 6.905], [9.674, 3.773, 6.831], [2.785, 2.169, 0.888], [0.234, 1.794, 0.217], [10.438, 4.79, 4.086], [6.619, 8.82, 10.625], [2.922, 0.149, 2.811], [9.676, 7.925, 7.759], [4.681, 6.357, 4.268], [8.38, 7.525, 4.594], [5.23, 3.681, 10.807], [1.074, 2.767, 3.68], [2.72, 2.047, 6.687], [3.535, 5.837, 0.159], [0.489, 9.697, 0.118], [3.625, 4.569, 2.416], [9.348, 10.035, 4.451], [1.021, 10.12, 4.97], [7.658, 9.16, 2.629], [1.418, 5.437, 7.04], [5.04, 1.096, 1.463]], "Si": [[1.529, 2.74, 10.926], [6.215, 4.3, 5.165], [2.758, 9.498, 8.034], [4.358, 8.034, 4.018], [9.083, 4.126, 8.457], [10.455, 3.235, 3.531], [5.021, 5.266, 10.445], [3.863, 4.906, 3.992], [3.412, 0.752, 1.414], [1.65, 6.754, 3.752], [8.492, 1.366, 9.647], [1.804, 10.076, 10.234], [2.507, 5.228, 1.342], [6.591, 2.853, 7.712], [5.022, 10.272, 6.403], [4.339, 2.299, 6.242], [7.182, 7.302, 10.354], [1.687, 1.571, 8.033], [9.123, 6.946, 8.976], [7.666, 0.196, 7.774], [6.38, 5.591, 8.092], [8.029, 1.926, 5.176], [9.828, 2.134, 7.205], [8.915, 8.677, 3.563], [9.863, 1.794, 1.206], [9.228, 0.592, 3.648], [1.598, 8.635, 5.283]]}}, "run_times": ["melt and quench on the learned potential PET-MAD-S 1.6 (with VASP's single points, to correct its pressure), 6 runs (99 to 104 atoms): 4,248 to 9,092 s each on 4 vCPUs (AMD EPYC, Intel Xeon).", "r²SCAN+rVV10 relaxation in VASP, 6 runs (99 to 104 atoms): 272 to 1,359 s each on 16 vCPUs (AMD EPYC, Intel Xeon).", "r²SCAN response to a field in VASP, 4 runs (99 to 104 atoms): 1,088 to 3,523 s each on 16 vCPUs (AMD EPYC, Intel Xeon).", "r²SCAN+rVV10 force constants in VASP, 4 runs (99 to 104 atoms): 584 to 2,561 s each on 16 vCPUs (AMD EPYC, Intel Xeon).", "r²SCAN+rVV10 elastic constants in VASP, 6 runs (99 to 104 atoms): 911 to 1,607 s each on 16 vCPUs (AMD EPYC, Intel Xeon).", "HSE06 levels in VASP, 4 runs (99 to 104 atoms): 122 to 262 s each on 16 vCPUs (AMD EPYC, Intel Xeon).", "r²SCAN optical spectrum in VASP, 4 runs (99 to 104 atoms): 705 to 1,059 s each on 16 vCPUs (AMD EPYC, Intel Xeon)."]}